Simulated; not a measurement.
{"formula": "PaHCl", "space_group": "R-3m", "property": "plasma frequency and Fermi velocity", "method": {"name": "r²SCAN+rVV10", "program": "The DFT code and BoltzTraP2 26.3.1", "known_error": "In our tests on 28 metals, its plasma frequencies missed the measured ones by 13% in the median and were mostly too high, most of all in the magnets Fe and FeSn, at 1.7 and 2.6 times the measured."}, "notes": ["BoltzTraP2 interpolated the bands from 515 irreducible k-points. The sums over the Fermi surface are at 300 K, without spin–orbit coupling. The plasma frequency is Drude's, unscreened. All electrons are taken to have one mean free path λ, which isn't calculated. Correlations that make electrons heavier are left out.", "In reality an actinide's 5f bands are much changed by spin–orbit coupling and by correlation, which are left out, so these figures are only a rough guide wherever those bands reach the Fermi level.", "These are the figures of the magnetic order that is given, and can change much with that order.", "The remaining notes are on the crystal's structure and ground state.", "Few compounds of Pa have been made, so a missing competing phase is likelier than usual.", "A partly filled 5f shell has several states in r²SCAN, and a calculation can end in one that is up to 0.1 eV per atom above the lowest, with another gap and another ranking of the magnetic orders. In our tests, r²SCAN's volumes for metals with moments on uranium, plutonium or americium ran from 6% too small to 15% too large.", "The ground state's moments on protactinium are the spins alone, without the orbital moments that spin–orbit coupling brings. The real moments on protactinium, and their order, may be quite different, and in many such metals they vanish.", "DFT can miss strong correlation in the 5f bands of protactinium, so the real states at the Fermi level may be quite different.", "Without a U, r²SCAN+rVV10 can turn an insulating oxide or halide with moments into a metal.", "r²SCAN+rVV10 can give a metal moments that are too large, or that the real one lacks, and can choose the wrong order."], "caution": "The crystal's structure or ground state is in some doubt; see the notes after the results.", "structure": {"cell": {"a": 3.41, "c": 31.467}, "sites": [["Pa", "6c", 0, 0, 0.2212], ["H", "6c", 0, 0, 0.1487], ["Cl", "6c", 0, 0, 0.3815]], "relaxed_in": "r²SCAN+rVV10", "starting_structure": "a calculated one from the Alexandria database"}, "values": {"plasma_frequency_eV": 2.59, "rms_fermi_velocity_1e5_m_per_s": 2.79, "resistivity_times_mean_free_path_1e-16_ohm_m2": 23.4, "lowest_plasma_frequency_eV": 0.35, "highest_plasma_frequency_eV": 3.16, "resistivity_times_mean_free_path_along_best_axis_1e-16_ohm_m2": 15.8, "resistivity_times_mean_free_path_along_worst_axis_1e-16_ohm_m2": 575, "spin_polarisation_of_current_percent": -2}, "ground_state": {"method": "r²SCAN+rVV10", "program": "dft", "energy_above_hull_meV_per_atom": 73, "magnetic_order": "ferromagnetic", "kind_of_order_is_decided_in_this_method": false}, "notes_on_the_results": {"notes": ["The plasma frequency is 3.16 eV in the ab plane and 0.35 along c, with a root mean square of 2.59.", "The resistivity times λ is 15.8 × 10⁻¹⁶ Ω m² in the ab plane and 575 along c, with a harmonic mean of 23.4.", "The mean plasma frequency is 1.81 eV for the majority spin and 1.85 eV for the minority spin, which add in squares. In these sums the two spins have 0.48 and 0.10 states per eV and atom, with root-mean-square velocities of 2.16 and 4.70 × 10⁵ m/s. With one relaxation time, the current's spin polarisation is 2%, in favour of the minority spin.", "The remaining notes are on the crystal's structure and ground state.", "The magnetic order is undecided, since the lowest states are too close to rank with confidence."]}, "run_times": {"this_property": ["r²SCAN+rVV10 single point with band energies, 5 runs (6 atoms, 1,024 k-points, spin-polarised): from 14 s to 33 s (both of those: bands at 320 k-points) on 16 vCPUs, summing to 1.8 min.", "BoltzTraP2, band interpolation and Boltzmann transport, 3 runs (6 atoms, 9 bands): from 4 s (88 irreducible k-points) to 5 s (515 irreducible k-points) on 4 vCPUs (AMD EPYC), summing to 13 s.", "Together these used 30 vCPU-minutes."]}}